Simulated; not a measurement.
{"formula": "EuZrP2", "space_group": "R-3m", "property": "Bader charges", "method": {"name": "r²SCAN, with Bader's analysis of the density", "program": "our DFT code", "known_error": "In our tests on over 100 crystals, our DFT code's and VASP's mean charges of an element differed by 0.01 e in the median, and by about 0.3 e at most, in perchlorates, where our DFT code's match a calculation with all the electrons."}, "notes": ["A Bader charge is not an oxidation state: in a salt it's usually smaller, and in an alloy it also counts how the atoms share the space.", "Our own script averages the atoms' charges, and gives any maximum of the density on a bond between two like atoms of a non-metal or metalloid to those atoms.", "Electrons between the atoms, as in an electride, count as an atom's unless the density has a maximum there.", "The remaining notes are on the crystal's structure and ground state.", "r²SCAN can make the volume of a compound of divalent Eu 5% too small.", "r²SCAN can choose the wrong magnetic order in a metal."], "caution": "The crystal's structure or ground state is in some doubt; see the notes after the results.", "values": {"mean_charges_e": {"Eu": 1.42, "Zr": 1.88, "P": -1.65}, "mean_basin_volumes_Å3": {"Eu": 18.5, "Zr": 13.9, "P": 27.2}}, "structure": {"cell": {"a": 3.894, "c": 19.824}, "sites": [["Eu", "3a", 0, 0, 0], ["Zr", "3b", 0, 0, 0.5], ["P", "6c", 0, 0, 0.2411]], "relaxed_in": "r²SCAN", "starting_structure": "a calculated one from the Alexandria database"}, "ground_state": {"method": "r²SCAN", "program": "our DFT code", "energy_above_hull_meV_per_atom": 0, "magnetic_order": "antiferromagnetic"}, "notes_on_the_results": {"notes": ["The remaining notes are on the crystal's structure and ground state.", "r²SCAN puts europium's filled 4f states too high, which often closes a gap. In that functional the crystal's electrons nearly fill whole bands, so the real one may well be a semiconductor."]}, "run_times": {"this_property": ["Our DFT code, r²SCAN single point with Bader charges (8 atoms, 1,568 k-points, spin-polarised): 47 s on 16 vCPUs (Intel Xeon)."]}}